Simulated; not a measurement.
{"formula": "LaAuSi2", "space_group": "Cmcm", "property": "Bader charges", "method": {"name": "r²SCAN, with Bader's analysis of the density", "program": "our DFT code", "known_error": "In our tests on over 100 crystals, our DFT code's and VASP's mean charges of an element differed by 0.01 e in the median, and by about 0.3 e at most, in perchlorates, where our DFT code's match a calculation with all the electrons."}, "notes": ["Sites are numbered by element in the order of the structure's list, and are given only where an element's atoms differ by 0.05 e or more.", "A Bader charge is not an oxidation state: in a salt it's usually smaller, and in an alloy it also counts how the atoms share the space.", "Our own script averages the atoms' charges, and gives any maximum of the density on a bond between two like atoms of a non-metal or metalloid to those atoms.", "Electrons between the atoms, as in an electride, count as an atom's unless the density has a maximum there.", "The values leave out spin–orbit coupling."], "caution": "The crystal's structure or ground state is in some doubt; see the notes after the results.", "values": {"mean_charges_e": {"La": 1.54, "Au": -1.38, "Si": -0.08}, "charges_of_unlike_sites_e": {"Si1": -0.58, "Si2": 0.42}, "mean_basin_volumes_Å3": {"La": 22.1, "Au": 24.0, "Si": 18.3}}, "structure": {"cell": {"a": 4.465, "b": 17.239, "c": 4.296}, "sites": [["La", "4c", 0, 0.1015, 0.25], ["Au", "4c", 0, 0.3233, 0.25], ["Si", "4c", 0, 0.4675, 0.25], ["Si", "4c", 0, 0.7532, 0.25]], "relaxed_in": "r²SCAN", "starting_structure": "a calculated one from the Alexandria database"}, "ground_state": {"method": "r²SCAN", "program": "our DFT code", "energy_above_hull_meV_per_atom": 50, "magnetic_order": "none"}, "notes_on_the_results": {"notes": ["The remaining notes are on the crystal's structure and ground state.", "Another structure of this formula, one built by analogy with a form of LaAgSi₂, in space group Cmcm too but with its atoms arranged differently, lies 5 meV per atom below the crystal."]}, "run_times": {"this_property": ["Our DFT code, r²SCAN single point with Bader charges (8 atoms, 512 k-points): 23 s on 4 vCPUs (Intel Xeon)."]}}